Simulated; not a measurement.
{"formula": "Mn2TeO6", "space_group": "Pbcm", "property": "refractive index and optical absorption", "method": {"name": "r²SCAN+U by independent particles, moved to HSE06's gap, without excitons, local fields, phonons or spin–orbit coupling", "program": "dft", "known_error": "We have no test on magnets, and in our tests on 54 other crystals with direct gaps over 1.2 eV, it missed the refractive index measured below the gap by 3% on average."}, "notes": ["HSE06 can hold up moments and open a false gap in a compound that is really a metal, as many with one d electron or a mixed valence are.", "The onsets share the error of HSE06's gap. In our tests on 44 magnetic insulators of 3d metals, HSE06 missed the measured gap, mostly an edge of absorption, by 0.7 eV on average, and was usually too wide.", "Coordinates of k are in the reciprocal axes of the conventional cell.", "The remaining notes are on the crystal's structure and ground state.", "In our tests on oxides, the gap in r²SCAN with a U missed measured ones by 0.5 eV on average, and was about as often too wide as too narrow.", "r²SCAN+U can choose the wrong magnetic order, or give one to a crystal that really has none."], "caution": "Some of these results are doubtful; see the notes after them.", "values": {"refractive_index_at_long_wavelengths": 2.47, "electronic_permittivity": 6.09, "refractive_index_at_589_nm": 3.21, "refractive_index_at_589_nm_by_polarisation": {"along a": 3.27, "along b": 3.31, "along c": 3.08}, "birefringence_at_long_wavelengths": 0.087, "birefringence_at_589_nm": 0.232, "abbe_number": null, "onset_of_direct_absorption_at_1_per_μm_eV": 1.97, "onset_above_band_gap_eV": 0.31, "onset_of_direct_absorption_at_10_per_μm_eV": 2.16, "direct_absorption_at_589_nm_per_μm": 6.7, "efficiency_of_an_ideal_solar_cell_0.5_μm_thick_by_direct_absorption_percent": 18.9}, "structure": {"cell": {"a": 9.174, "b": 13.084, "c": 6.486}, "sites": [["Mn", "4d", 0.1509, 0.126, 0.25], ["Mn", "4d", 0.1793, 0.6237, 0.25], ["Mn", "4d", 0.3316, 0.3679, 0.25], ["Mn", "4d", 0.3365, 0.8829, 0.25], ["Te", "4d", 0.0086, 0.8748, 0.25], ["Te", "4d", 0.491, 0.1263, 0.25], ["O", "4d", 0.1419, 0.2709, 0.25], ["O", "4d", 0.1618, 0.4598, 0.25], ["O", "4d", 0.1597, 0.9796, 0.25], ["O", "4d", 0.1783, 0.7878, 0.25], ["O", "4d", 0.4915, 0.9783, 0.25], ["O", "4d", 0.496, 0.2749, 0.25], ["O", "8e", 0.0181, 0.6239, 0.0491], ["O", "8e", 0.3344, 0.1289, 0.0529], ["O", "8e", 0.3437, 0.6232, 0.0617]], "relaxed_in": "r²SCAN+U (U = 1.7 eV on Mn)", "starting_structure": "a calculated one from the Open Quantum Materials Database"}, "ground_state": {"method": "r²SCAN+U", "program": "dft", "energy_above_hull_meV_per_atom": 0, "magnetic_order": "ferromagnetic"}, "notes_on_the_results": {"notes": ["Every transition is moved up by 1.37 eV, which makes the least direct gap 1.95 eV, as in HSE06. The band gap in HSE06 is 1.66 eV, and without phonons nothing is absorbed between the two.", "The transition across r²SCAN+U's least direct gap, at the zone-boundary point k = (0.5, 0, 0), is weak: its Kane energy 2|p|²/m is 0.10 eV, as a mean over polarisations (0.00 along a, 0.00 along b and 0.31 along c). That is summed over the 2 transitions within about 0.03 eV of the lowest. The first transition at that point whose mean Kane energy is 1 eV or more lies 0.68 eV higher.", "Some polarisation reaches 1 per μm at 1.95 eV, and at 2.06 eV all of them do, a spread of 0.11 eV. By axis, it is first reached at 2.05 eV along a, 2.06 eV along b and 1.95 eV along c.", "Up to 9 eV, the mean ε₂, smoothed by 0.1 eV, has peaks of 7.2 at 2.8 eV, 3.5 at 5.8 eV and 4.7 at 6.8 eV.", "Light of 589 nm lies above the direct gap, so the index there is the real part of a complex one, which we haven't tested and which can change fast with the wavelength. The mean index rises by 0.1396 from 656 to 486 nm, for an Abbe number of 15.8, which doesn't count, since the crystal absorbs at or near those wavelengths.", "Sunlight (AM1.5G) offers 23.7 mA/cm² above the band gap of 1.66 eV, of which a film 500 nm thick on a mirror, with no reflection at its front, absorbs 15.2 by direct transitions. With only the radiative loss of a perfect absorber with that gap, a film's efficiency would be 18.9%. That is as uncertain as the absorption near the edge.", "The shift exceeds the gap that it corrects, so the strength of the absorption near the edge is uncertain. Where that absorption is strong, the index is uncertain too, even at long wavelengths. In a magnet one shift for all transitions is crude, and those within an ion's own shell, which colour many such crystals, are missing. If p, d or f levels of Te form a band edge, spin–orbit coupling mixes them, which can brighten a weak or forbidden transition, though not one that parity forbids, and can shrink the spread between polarisations.", "The remaining notes are on the crystal's structure and ground state.", "The gap depends on the magnetic order: on the k-points of the final runs in r²SCAN+U, an order with opposed spins at +13.3 meV per Mn has a gap about 0.3 eV wider than the given order's."]}, "run_times": {"this_property": ["HSE06 single point with band energies (72 atoms, 8 k-points, bands at 3 k-points, spin-polarised): 2.2 min on 32 vCPUs (Intel Xeon).", "r²SCAN+U single point with independent-particle optics (72 atoms, 60 k-points, 30-point k-mesh for the optics, 622 bands, k·p interpolation between the k-points, spin-polarised): 14 min on 16 vCPUs (Intel Xeon).", "r²SCAN+U single point with independent-particle optics (72 atoms, 60 k-points, 1 k-point for the optics, 167 empty bands, spin-polarised): 8.0 min on 16 vCPUs (Intel Xeon).", "Together these used 6.9 vCPU-hours."]}}